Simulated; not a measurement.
{"formula": "Ba6AuZn5", "space_group": "Cmmm", "property": "Mössbauer parameters", "of": {"nucleus": "197Au"}, "method": {"name": "r²SCAN", "program": "dft", "known_error": "Those of linear gold(I) were 11 to 38% too small, and those of square-planar gold(III) up to 1.9 mm/s off, most of all where the measured one is near zero."}, "notes": ["Spin–orbit coupling is left out, which can move the gradients at and beside Au. In our tests it moved some heavy elements' by next to nothing, and Bi's in Bi₂Se₃ by over half.", "The line was fitted to shifts from −1.47 to +2.45 mm/s, so one outside that range may be further off."], "values": {"sites": {"Au": {"isomer_shift_mm_per_s": null, "quadrupole_splitting_mm_per_s": -0.57, "Vzz_1e21_V_per_m2": -5.38, "asymmetry": 0.18, "Vzz_axis": "along c"}}}, "structure": {"cell": {"a": 5.732, "b": 17.297, "c": 8.11}, "sites": [["Ba", "4k", 0, 0, 0.2449], ["Ba", "8n", 0, 0.3364, 0.2493], ["Au", "2b", 0.5, 0, 0], ["Zn", "2c", 0.5, 0, 0.5], ["Zn", "4i", 0, 0.1768, 0], ["Zn", "4j", 0, 0.1655, 0.5]], "relaxed_in": "r²SCAN", "starting_structure": "a calculated one from the Alexandria database"}, "ground_state": {"method": "r²SCAN", "program": "dft", "energy_above_hull_meV_per_atom": 40, "magnetic_order": "none"}, "notes_on_the_results": {"notes": ["The parameters are for atoms at rest. Velocities are for the γ ray of 77.3 keV. The splitting has the sign of eQVzz, for the ground level's tabulated quadrupole moment Q of +547 mb (Stone, IAEA, INDC(NDS)-0833, 2021).", "At Au the isomer shift comes out as +6.99 mm/s.", "At Au, a coarser mesh of k-points changes the quadrupole splitting by 0.06 mm/s.", "By Löwdin's projections in the DFT code, Au's d orbitals hold 9.73 electrons, and dxy + dx²−y² − (dxz + dyz)/2 − dz² is 0.00, with z along the axis of Vzz. These counts move charge from anions to cations, so they compare only between sites with like neighbours, and to about 0.03 electron. A positive imbalance makes Vzz more positive, but uneven p orbitals, which aren't counted, often outweigh it.", "The isomer shift is against a source in Pt, from the density at the nucleus by a straight line that is fitted to the measured shifts of 12 sites. It misses those by nearly a fifth of their range, so the shift isn't given as a value."]}, "run_times": {"this_property": ["r²SCAN single point with electric field gradients (12 atoms, 480 k-points): 99 s on 4 vCPUs (Intel Xeon).", "r²SCAN single point with electric field gradients on a coarser k-mesh as a check (12 atoms, 216 k-points): 76 s on 4 vCPUs (Intel Xeon).", "r²SCAN single point (12 atoms, 216 k-points): 17 s on 16 vCPUs (AMD EPYC).", "Together these used 16 vCPU-minutes."]}}